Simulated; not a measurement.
{"formula": "V2O5", "space_group": "Fdd2", "property": "surface energy and band edges", "of": {"face": "(1 1 1)", "terminations": ["O, with VO at 1.68 Å beneath it as cut", "O, with O at 0.42 Å, O at 0.51 Å and V at 1.20 Å beneath it as cut"]}, "method": {"name": "r²SCAN on a slab", "program": "dft"}, "notes": ["The cut isn't flat, but goes round some atoms.", "The cut breaks 1.7 V–O (1.76 Å) bonds per nm², for the two new faces together.", "The slab's two sides differ, so its energy and stress are their means, and any pair of numbers is in the order of the terminations.", "The slab is bare and stoichiometric. A learned potential (PET-OMat) chose its cut.", "The remaining notes are on the crystal's structure and ground state.", "In our tests on thirteen oxides of pentavalent V, the gap in r²SCAN was from 13% narrower than the measured one to 30% wider, and more often wider."], "caution": "Some of these results are doubtful; see the notes after them.", "values": {"mean_surface_energy_J_per_m2": null, "ionisation_energy_eV": null, "electron_affinity_eV": null}, "structure": {"cell": {"a": 10.146, "b": 19.975, "c": 5.525}, "sites": [["V", "16b", 0.0423, 0.0802, 0], ["O", "8a", 0, 0, 0.1127], ["O", "16b", 0.1018, 0.372, 0.4539], ["O", "16b", 0.1345, 0.3213, 0.0006]], "relaxed_in": "r²SCAN", "starting_structure": "a calculated one from the Alexandria database", "slab": {"atoms": 70, "thickness_A": 23.6, "surface_cell": {"a": 5.78, "b": 10.36, "gamma": 82.7}}}, "ground_state": {"method": "r²SCAN", "program": "dft", "energy_above_hull_meV_per_atom": 52, "magnetic_order": "none"}, "notes_on_the_results": {"notes": ["As cut, the slab has an electric field inside, from a polar cut or from charge that passes between its sides, and it wasn't relaxed. Another termination of this face needn't have one. Such a field tilts a slab's levels, and makes its energy depend on its thickness. So its figures are unreliable, and none is given as a value.", "The remaining notes are on the crystal's structure and ground state.", "The crystal lies 52 meV per atom above another structure of this formula, one from our own calculations in space group P4/n.", "Another structure of this formula, a measured one (COD 2020756) in space group Pmmn, lies 40 meV per atom below the crystal."], "on_the_method": {"known_error": "None applies, since it gives no value."}}, "run_times": {"this_property": ["The learned potential PET-OMat, first guess at the structure, which DFT may not use (14 atoms): 15 s on 4 vCPUs (Intel Xeon).", "The learned potential PET-OMat, screening and relaxations of candidate slabs, 4 runs (at most 128 atoms): from 4.6 min (1 face) to 11 min (13 faces) on 16 vCPUs, summing to 27 min.", "r²SCAN relaxation in a fixed cell, 5 runs (cell with vacuum): from 35 s (42 atoms, 6 k-points, 16 steps) to 2.8 min (42 atoms, 6 k-points, 21 steps) on 16 vCPUs, summing to 8.7 min.", "r²SCAN single point, 14 runs: from 8 s (42 atoms, 6 k-points, cell with vacuum) to 7.4 min (70 atoms, 60 k-points, cell with vacuum) on 16 vCPUs, summing to 25 min.", "r²SCAN single point, 5 runs (14 atoms): from 15 s (40 k-points) to 38 s (135 k-points) on 4 vCPUs (Intel Xeon), summing to 1.9 min.", "r²SCAN single point with band energies, 2 runs (70 atoms, cell with vacuum): 36 s (8 k-points, bands at 18 k-points) and 91 s (15 k-points, bands at 22 k-points) on 16 vCPUs (AMD EPYC).", "r²SCAN single point with band energies, 2 runs (14 atoms, bands at 1 k-point): 5 s (24 k-points) and 10 s (45 k-points) on 4 vCPUs.", "HSE06 single point with band energies (14 atoms, 24 k-points, bands at 2 k-points): 21 s on 16 vCPUs (AMD EPYC).", "HSE06 single point (42 atoms, 6 k-points, cell with vacuum): 92 s on 16 vCPUs (Intel Xeon).", "Together these used 17 vCPU-hours.", "These runs were for 5 cuts of its faces together."]}}